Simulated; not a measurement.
{"formula": "YbCuPb", "space_group": "P6_3/mmc", "property": "optical response and colour of a metal", "method": {"name": "r²SCAN", "program": "dft", "known_error": "In our tests on 21 metals, its reflectance near 633 nm missed the measured one by 4 percentage points in the median, but by 19 to 28 in copper, TiN and AuAl₂, and in an earlier test by 38 in VN."}, "notes": ["The spectrum is that of independent particles, without local fields or spin–orbit coupling. The free electrons' damping isn't calculated, but taken as 0.1 eV. The transitions between bands are smeared by 0.1 eV, and their lifetimes, which would smooth peaks and dips, are left out.", "A reflectance is a flat surface's at normal incidence, and the colour is that of its mirror reflection in daylight. They and ε are means over polarisations. The film is free-standing and has that mean ε, and the sunlight is AM1.5G. The sphere is far smaller than the wavelength, and a value for a range is a mean over photon energy.", "r²SCAN puts the filled d bands of Cu too high, so any transitions from them begin too low, in a true metal by some tenths of an eV. Correlation, which makes the electrons of a narrow f band heavier, is left out, so the real plasma energies are probably lower. r²SCAN misplaces the f levels of Yb, so the transitions from or to them are unreliable.", "The lowest plasmon is taken as the first energy at which ε₁ rises through zero with an ε₂ under 2, or under 5 if that zero is sharp. The strongest peak of energy loss can lie far higher. Over 8 eV ε₁ often grazes zero, so the plasmon can be many eV wide, and another zero could have counted. Its energy hasn't been tested against measurement.", "The remaining notes are on the crystal's structure and ground state.", "A real form can lie above another if it is made at high pressure or temperature. DFT can also misrank two forms, as r²SCAN puts rutile above anatase, and hcp Co above bcc.", "r²SCAN binds trivalent Yb too weakly, by about 0.6 eV for each Yb atom beyond its usual error, and divalent YbCl₂ by 0.4, in our tests against measurement. It also puts Yb's filled 4f levels too high, which narrows the gap of a compound of divalent Yb or closes it."], "caution": "The crystal's structure or ground state is in some doubt; see the notes after the results.", "structure": {"cell": {"a": 4.621, "c": 7.306}, "sites": [["Yb", "2a", 0, 0, 0], ["Cu", "2c", "1/3", "2/3", 0.25], ["Pb", "2d", "1/3", "2/3", 0.75]], "relaxed_in": "r²SCAN", "starting_structure": "a calculated one from the Materials Project"}, "values": {"unscreened_plasma_energy_of_free_electrons_eV": 3.98, "least_unscreened_plasma_energy_over_polarisations_eV": 3.17, "polarisation_of_plasmon_and_onset": "along c", "lowest_plasmon_eV": 8.53, "interband_onset_eV": null, "reflectance_percent": {"450 nm": 48, "550 nm": 53, "633 nm": 56, "650 nm": 56}, "permittivity_at_633_nm": {"ε1": -1.4, "ε2": 19}, "interband_ε2": {"0.5 eV": 83, "0.75 eV": 33, "1 eV": 15, "1.25 eV": 9.7, "1.5 eV": 19, "2 eV": 18, "3 eV": 9.2, "5 eV": 8.2}, "plasmonic_quality_−ε1/ε2_at_633_nm": 0.08, "colour_CIELAB": {"L*": 78, "a*": -1, "b*": 4, "C*": 5}, "sunlight_absorbed_by_an_opaque_piece_percent": 43, "daylight_through_a_10_nm_film_percent": 26, "width_of_hyperbolic_range_eV": 0.0, "absorption_of_a_small_sphere_in_water_um2_per_um3": {"400 to 700 nm": 21, "700 to 1350 nm": 6.6}, "mean_interband_ε2_from_800_to_2500_nm": 27}, "ground_state": {"method": "r²SCAN", "program": "dft", "energy_above_hull_meV_per_atom": 51, "magnetic_order": "none"}, "notes_on_the_results": {"notes": ["The free electrons' plasma energy is 3.98 eV (3.2 across c and 5.2 along c). The plasmon is given for light polarised along c, where the crystal conducts best. That polarisation's ε₁ first rises through zero at 3.70 eV, but with an ε₂ of 6.4 that is too damped to count as a plasmon. The lowest zero that is sharp, or has little loss, is the plasmon at 8.53 eV.", "Up to 8 eV, the mean ε₂ of the transitions between bands has local peaks of 84 at 0.5 eV, 22 at 1.7 eV and 12 at 4.1 eV. For light polarised along c, the ε₂ of the transitions between bands is already over 1 at 0.3 eV, the lowest energy that is looked at, so no onset is given. A clear window, in which it stays under 1 just above the plasmon, is looked for only where the plasmon lies under 5 eV.", "At 633 nm, by axis, ε is 0.69 + 22i across c and −5.7 + 13i along c. Depending on the polarisation, it reflects 55% across c and 57% along c, a contrast of 2 points.", "The absorption of a small sphere of it in water has no strong, clear peak between 0.5 and 5 eV, but rises to 63 μm² per μm³ by 5 eV. The sphere's plasmon needs ε₁ near −3.5 and a small ε₂.", "From 1.12 eV to 2.12 eV, ε₁ is negative for one polarisation and positive for another, and that is the widest of several such stretches. But to count as hyperbolic it has to be larger in size than ε₂ in both, and no such range is 0.05 eV wide. Within that stretch it comes nearest at 1.28 eV, where ε is 13 + 13i across c and −15 + 8.2i along c.", "The remaining notes are on the crystal's structure and ground state.", "Another structure of this formula, one built by analogy with a form of LuCuPb, in space group P6_3mc, lies 10 meV per atom below the crystal.", "Spin–orbit coupling takes the ground state's density of states at the Fermi level from 0.80 to 1.82 per eV per atom. So large a change may come from a sharp peak, and is then unreliable."]}, "run_times": {"this_property": ["r²SCAN single point with independent-particle optics (6 atoms, 600 k-points, 49 empty bands): 38 min on 4 vCPUs (AMD EPYC)."]}}